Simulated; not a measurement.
{"material": "amorphous SiO₂/largely crystalline HfO₂ with an oxide layer of 50% La and 50% Th", "family": "dipole layers between amorphous silica and largely crystalline hafnia", "design": {"dopant": "Th", "codopant": "La", "share": 50}, "added_cations_1e14_per_cm2": {"La": 3.63, "Th": 3.63}, "method": "Learned potentials made this structure. NEP89 quenched the two films, and PET-MAD relaxed them, and then, with every mass set to 25 u, melted the middle of the stack at 5000 K, held it at 3200 K for 4.5 ps, cooled it to 1400 K in 9 ps and then to 100 K, and relaxed it. r²SCAN at 500 eV (PAW, Γ point, dipole correction) then relaxed it for up to 12 steps, towards 0.12 eV/Å. Atoms tagged 0 stayed where the potentials put them, and those tagged 2 moved as one body. The undoped stacks' and crystalline oxides' values were calculated beforehand in the DFT code, with the same PAW files. A threshold shift is the vacuum step of a blank, which is the same stack with a layer of HfO₂, less this stack's.", "check_against_measurements": "This method missed its check: for six elements, differences between mean shifts were 0.32 V off, where 0.25 was allowed and predicting no change gives 0.44. That supports a large change's direction, and not its size. The other quantities are unchecked. No measured shift was compared for Th.", "limits": "There is no silicon channel, gate metal or fixed charge, and the layer was put at the interface by hand. The potentials have no explicit long-range electrostatics. PET-MAD's energies favour large dipoles more than r²SCAN's do, so it probably exaggerates differences between layers. The slab's free faces can set its gap. The melt's height is fixed by an assumed volume for each oxide, which the added thickness mostly repeats.", "note": "This is one small glass. Its step scatters from glass to glass by 0.6 to 1.2 V, depending on the layer, so only the mean of many is a prediction. A state's shares are as the DFT code divides it among the atoms, and another division would give other shares.", "zero_of_the_shifts": "The blank only adds HfO₂ to HfO₂, which should shift nothing, yet its vacuum step lies 0.26 ± 0.05 V from that of the stack with no layer, for an unknown cause. So the zero of these shifts is unsure by about that much, and those from the blank were mostly more negative than the measured ones.", "threshold_shift_of_all_cells_V": {"mean": -0.472, "standard_error": 0.069, "cells": 128, "mean_from_the_stack_with_no_layer": -0.207}, "r2SCAN": {"vacuum_step_hafnia_less_silica_eV": 0.472, "slab_gap_eV": 3.607, "highest_filled_state_shares": {"O": 0.95, "Si": 0.0, "Hf": 0.05, "Th": 0.0, "La": 0.0}, "lowest_empty_state_shares": {"O": 0.66, "Si": 0.18, "Hf": 0.01, "Th": 0.11, "La": 0.05}, "threshold_shift_V": -2.017, "largest_force_left_eV_per_angstrom": 1.525, "dopants": {"La": {"effective_coordination_number": 5.23, "oxygen_bond_angstrom": 2.392, "share_of_its_oxygens_on_Si": 0.26, "share_of_its_oxygens_on_Hf": 0.74}, "Th": {"effective_coordination_number": 5.38, "oxygen_bond_angstrom": 2.326, "share_of_its_oxygens_on_Si": 0.55, "share_of_its_oxygens_on_Hf": 0.4}}, "Si_O_Si_bridges": 40, "oxygens_on_one_Si": 15, "O_O_bonds": 0}, "structure_from_the_learned_potentials": {"cell_angstrom": [10.5, 10.5, 30.0], "elements": "O Si Si Si O O O Si O O O O O O O Si O O Si Si O O Si O O Si O O Si O Si O Si O Si O O O Si O O O O O Si Si O O O Si O O O O Si O O Si O O O O O Si O Si O Si Si Si O O O O O Hf O Hf O O Hf Hf Hf Hf Hf O O O Hf O O O O Hf O Hf O O O O O O O O O O O O O Hf O Hf Hf O Hf Hf O O O O Hf Hf O O O Hf O O Hf O Hf Hf Hf O O O Hf O O O O Hf O O Th Th O O Th La O O O La O O La La Th O O O O O O O", "tags": "1110101001101010110001001000111010000111111011110110101010000101001110101111211111112121212222212212122212221221222111112111222111222211221221211111111111111111111111", "positions_angstrom": [[9.119, 9.243, 13.244], [5.908, 9.515, 10.434], [2.916, 8.642, 11.174], [6.634, 8.382, 7.646], [6.36, 1.115, 14.297], [3.826, 2.789, 8.961], [1.239, 10.182, 15.748], [9.465, 2.589, 8.414], [0.504, 2.255, 7.95], [6.986, 8.701, 11.626], [1.686, 8.437, 10.066], [0.215, 10.23, 7.907], [5.876, 0.513, 10.97], [9.564, 5.928, 6.226], [4.406, 8.888, 10.454], [0.152, 10.073, 6.272], [9.876, 4.318, 11.866], [7.102, 4.09, 11.616], [8.408, 1.641, 5.977], [4.251, 2.934, 7.421], [5.741, 6.997, 7.648], [1.785, 1.959, 17.119], [5.97, 5.375, 7.569], [7.142, 5.053, 6.505], [5.991, 6.406, 11.05], [5.689, 0.572, 6.239], [8.088, 7.968, 7.102], [10.138, 7.206, 8.537], [9.479, 1.516, 11.418], [1.672, 5.002, 12.925], [6.079, 4.874, 10.59], [8.391, 1.663, 7.612], [3.298, 3.29, 10.402], [6.766, 9.087, 9.088], [2.854, 0.858, 6.284], [1.548, 0.157, 5.612], [4.211, 0.313, 5.569], [1.339, 0.813, 10.074], [0.305, 7.54, 9.979], [7.905, 6.59, 12.993], [4.643, 4.096, 10.948], [2.533, 10.047, 12.002], [1.85, 3.967, 10.499], [4.683, 4.481, 7.122], [8.712, 9.139, 11.736], [1.389, 1.305, 15.659], [2.653, 1.781, 14.781], [9.428, 2.331, 10.011], [3.076, 2.492, 6.36], [8.504, 3.912, 12.608], [0.674, 6.159, 10.662], [6.43, 4.784, 9.004], [9.565, 8.165, 10.815], [9.149, 4.119, 8.017], [6.573, 7.171, 12.381], [2.651, 0.53, 7.895], [3.027, 7.432, 12.17], [9.586, 7.378, 7.003], [9.504, 0.503, 5.578], [8.792, 3.213, 5.578], [6.974, 1.133, 5.388], [3.16, 2.023, 11.492], [6.045, 9.573, 6.733], [6.134, 0.867, 15.864], [5.433, 1.809, 7.275], [8.686, 4.574, 6.523], [8.817, 0.095, 11.046], [1.88, 0.945, 11.569], [0.897, 4.868, 11.563], [1.196, 0.878, 8.529], [8.481, 2.247, 12.481], [10.424, 8.464, 6.106], [0.047, 5.313, 18.724], [4.937, 2.615, 20.994], [1.53, 2.596, 20.851], [6.63, 8.978, 17.186], [10.266, 1.251, 22.797], [3.281, 4.02, 20.494], [5.0, 10.433, 20.791], [8.536, 7.87, 20.979], [4.992, 1.412, 19.341], [10.291, 3.955, 20.463], [10.248, 9.253, 20.418], [6.872, 9.22, 20.504], [6.766, 5.03, 24.185], [8.591, 5.638, 16.957], [5.017, 8.982, 24.55], [6.672, 5.65, 18.963], [5.017, 7.614, 23.079], [4.965, 5.134, 20.708], [3.262, 3.779, 22.599], [6.766, 6.498, 22.791], [10.269, 3.779, 22.602], [10.265, 5.028, 24.188], [3.264, 1.25, 22.794], [6.783, 4.12, 20.477], [5.013, 3.732, 24.55], [1.518, 8.978, 24.551], [6.395, 10.423, 18.752], [10.265, 6.498, 22.795], [3.302, 0.181, 18.817], [1.518, 3.732, 24.562], [1.515, 0.921, 24.612], [8.516, 0.925, 24.611], [7.503, 8.171, 18.784], [8.512, 6.176, 24.609], [6.773, 3.777, 22.602], [5.017, 0.923, 24.604], [5.084, 7.869, 20.72], [5.016, 2.364, 23.078], [6.773, 9.027, 22.596], [1.533, 1.372, 19.15], [1.515, 7.613, 23.076], [1.515, 6.175, 24.609], [8.516, 7.615, 23.077], [1.512, 6.6, 19.42], [3.202, 5.448, 18.855], [1.975, 4.684, 15.844], [5.198, 7.633, 17.377], [1.503, 7.883, 20.984], [10.266, 10.275, 24.182], [3.262, 9.351, 20.494], [10.397, 2.773, 18.791], [8.622, 5.163, 20.442], [3.268, 6.499, 22.795], [6.768, 10.278, 24.181], [10.268, 9.028, 22.595], [8.572, 2.715, 20.915], [8.667, 6.454, 18.885], [8.512, 10.388, 20.554], [1.515, 2.366, 23.086], [8.518, 2.368, 23.084], [3.265, 10.275, 24.181], [8.521, 3.733, 24.56], [1.537, 10.4, 20.681], [10.344, 7.81, 18.951], [3.265, 5.027, 24.186], [6.77, 1.249, 22.791], [7.838, 8.181, 15.845], [5.018, 6.175, 24.612], [8.519, 8.982, 24.552], [4.881, 6.576, 19.148], [3.265, 9.027, 22.594], [1.524, 5.149, 20.819], [7.103, 6.016, 15.239], [5.536, 2.137, 12.602], [5.517, 7.176, 13.586], [3.424, 2.752, 18.902], [3.714, 3.384, 16.186], [3.122, 9.07, 16.733], [7.606, 0.415, 16.478], [6.573, 2.75, 19.053], [10.483, 0.082, 18.737], [8.476, 1.372, 18.804], [2.566, 7.548, 15.295], [5.435, 2.0, 16.755], [10.459, 4.068, 16.583], [9.453, 10.002, 15.259], [3.327, 6.112, 14.003], [10.358, 1.838, 15.405], [4.586, 3.488, 13.845], [8.243, 4.254, 14.145], [3.034, 7.994, 18.932], [5.054, 5.262, 15.717], [5.223, 10.024, 16.057], [0.445, 1.406, 12.22]]}, "structure_after_r2SCAN": {"cell_angstrom": [10.5, 10.5, 30.0], "elements": "O Si Si Si O O O Si O O O O O O O Si O O Si Si O O Si O O Si O O Si O Si O Si O Si O O O Si O O O O O Si Si O O O Si O O O O Si O O Si O O O O O Si O Si O Si Si Si O O O O O Hf O Hf O O Hf Hf Hf Hf Hf O O O Hf O O O O Hf O Hf O O O O O O O O O O O O O Hf O Hf Hf O Hf Hf O O O O Hf Hf O O O Hf O O Hf O Hf Hf Hf O O O Hf O O O O Hf O O Th Th O O Th La O O O La O O La La Th O O O O O O O", "tags": "1110101001101010110001001000111010000111111011110110101010000101001110101111211111112121212222212212122212221221222111112111222111222211221221211111111111111111111111", "positions_angstrom": [[9.163, 9.363, 13.159], [5.937, 9.454, 10.479], [2.96, 8.552, 11.186], [6.634, 8.382, 7.646], [6.878, 1.502, 14.286], [3.826, 2.789, 8.961], [2.463, 9.825, 15.214], [9.465, 2.589, 8.414], [0.504, 2.255, 7.95], [7.041, 8.611, 11.615], [1.756, 8.382, 10.04], [0.215, 10.23, 7.907], [5.889, 0.433, 11.047], [9.564, 5.928, 6.226], [4.448, 8.781, 10.477], [0.152, 10.073, 6.272], [9.989, 4.235, 11.74], [7.259, 4.01, 11.508], [8.408, 1.641, 5.977], [4.251, 2.934, 7.421], [5.741, 6.997, 7.648], [3.206, 1.4, 16.727], [5.97, 5.375, 7.569], [7.142, 5.053, 6.505], [6.037, 6.3, 11.185], [5.689, 0.572, 6.239], [8.088, 7.968, 7.102], [10.138, 7.206, 8.537], [9.536, 1.374, 11.334], [1.751, 4.882, 12.948], [6.159, 4.81, 10.619], [8.391, 1.663, 7.612], [3.362, 3.255, 10.417], [6.766, 9.087, 9.088], [2.854, 0.858, 6.284], [1.548, 0.157, 5.612], [4.211, 0.313, 5.569], [1.4, 0.785, 10.055], [0.367, 7.492, 9.969], [8.079, 6.59, 12.968], [4.72, 4.021, 10.993], [2.558, 9.974, 11.988], [1.945, 3.967, 10.495], [4.683, 4.481, 7.122], [8.737, 9.095, 11.685], [2.635, 0.928, 15.295], [3.808, 1.442, 14.275], [9.486, 2.265, 9.98], [3.076, 2.492, 6.36], [8.636, 3.774, 12.473], [0.769, 6.125, 10.656], [6.43, 4.784, 9.004], [9.672, 8.117, 10.849], [9.149, 4.119, 8.017], [6.669, 7.098, 12.49], [2.651, 0.53, 7.895], [3.021, 7.385, 12.24], [9.586, 7.378, 7.003], [9.504, 0.503, 5.578], [8.792, 3.213, 5.578], [6.974, 1.133, 5.388], [3.187, 1.987, 11.489], [6.045, 9.573, 6.733], [7.137, 0.743, 15.632], [5.433, 1.809, 7.275], [8.686, 4.574, 6.523], [8.848, -0.004, 10.882], [1.942, 0.877, 11.539], [0.977, 4.834, 11.563], [1.196, 0.878, 8.529], [8.59, 2.137, 12.378], [10.424, 8.464, 6.106], [1.24, 4.95, 18.367], [6.247, 2.245, 20.616], [2.799, 2.175, 20.505], [7.959, 8.863, 16.821], [11.585, 0.811, 22.4], [4.527, 3.63, 20.159], [6.321, 10.009, 20.417], [9.836, 7.393, 20.543], [6.284, 1.033, 18.97], [11.588, 3.56, 20.084], [11.584, 8.87, 20.046], [8.152, 8.803, 20.105], [8.085, 4.59, 23.789], [9.736, 5.41, 16.629], [6.336, 8.542, 24.154], [8.022, 5.381, 18.69], [6.336, 7.174, 22.683], [6.187, 4.757, 20.188], [4.58, 3.339, 22.203], [8.084, 6.057, 22.394], [11.588, 3.339, 22.206], [11.584, 4.588, 23.792], [4.583, 0.81, 22.398], [8.054, 3.784, 20.115], [6.332, 3.292, 24.154], [2.837, 8.538, 24.155], [7.759, 10.142, 18.433], [11.584, 6.058, 22.399], [4.622, -0.281, 18.455], [2.837, 3.292, 24.166], [2.834, 0.481, 24.216], [9.834, 0.485, 24.214], [8.819, 7.892, 18.344], [9.831, 5.736, 24.213], [8.092, 3.337, 22.206], [6.336, 0.483, 24.208], [6.394, 7.439, 20.164], [6.335, 1.924, 22.682], [8.092, 8.587, 22.2], [2.843, 0.927, 18.805], [2.834, 7.173, 22.68], [2.834, 5.735, 24.213], [9.835, 7.175, 22.681], [2.786, 6.212, 18.961], [4.385, 4.92, 18.338], [2.97, 4.253, 15.644], [6.591, 7.42, 16.877], [2.863, 7.444, 20.564], [11.585, 9.835, 23.786], [4.628, 8.861, 20.072], [11.751, 2.391, 18.388], [9.916, 4.746, 20.145], [4.586, 6.059, 22.398], [8.087, 9.838, 23.785], [11.587, 8.588, 22.199], [9.914, 2.286, 20.533], [9.945, 6.17, 18.668], [9.832, 9.943, 20.223], [2.834, 1.926, 22.69], [9.837, 1.928, 22.687], [4.584, 9.835, 23.785], [9.84, 3.293, 24.164], [2.877, 9.966, 20.304], [11.671, 7.457, 18.581], [4.584, 4.587, 23.79], [8.088, 0.809, 22.395], [9.177, 8.035, 15.548], [6.336, 5.735, 24.216], [9.838, 8.542, 24.156], [6.133, 6.081, 18.498], [4.584, 8.587, 22.198], [2.808, 4.768, 20.402], [7.997, 5.911, 15.292], [5.56, 2.085, 12.736], [5.647, 7.142, 13.709], [4.605, 2.318, 18.626], [4.845, 3.234, 16.285], [4.391, 8.758, 16.307], [8.711, 0.367, 16.013], [7.896, 2.433, 18.7], [11.782, -0.311, 18.377], [9.797, 1.009, 18.535], [3.159, 6.965, 15.668], [6.362, 1.501, 16.856], [11.409, 3.761, 16.281], [10.58, 9.776, 14.759], [3.591, 5.882, 13.91], [11.638, 1.53, 15.076], [5.269, 3.854, 13.981], [8.509, 4.114, 13.997], [4.366, 7.517, 18.459], [6.436, 4.842, 16.555], [6.479, 9.748, 15.579], [0.487, 1.249, 12.195]]}, "run_times": ["melt and quench of 2 cells with the learned potential PET-MAD, 64 runs (166 atoms): 2,621 to 6,286 s each on 4 vCPUs (AMD EPYC, Intel Xeon).", "r²SCAN relaxation, 128 runs (166 atoms): 142 to 2,035 s each on 16 vCPUs (AMD EPYC, Intel Xeon).", "HSE06 single point, 4 runs (166 atoms): 445 to 639 s each on 16 vCPUs (AMD EPYC)."]}